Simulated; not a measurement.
{"formula": "YScCr2B8", "space_group": "Pmc2_1", "property": "relaxed structure and formation energy", "method": {"name": "r²SCAN", "program": "dft", "known_error": "On magnetic metals in our tests, it missed measured formation enthalpies by 0.08 eV per atom and volumes by 2% on average. Its competing phases and elements may have used any of our builds. Put on one zero, their energies agreed within 0.13 meV per atom in nine of ten, but about one magnetic run in fifty ended in another state."}, "notes": ["A learned potential took the relaxation's first steps, and DFT finished it. No distortion of lower symmetry was looked for, except any that an order of spins or orbitals brings, so the crystal may be unstable against one.", "The hull is built from a list of measured and predicted phases of these elements, in the same method. Most of those were relaxed by a learned potential and then loosely by DFT, which in a few left the potential's cell as it was.", "In our tests the cohesive energies of 22 transition metals missed by 0.4 eV per atom on average, and a compound carries its elements' errors in proportion.", "A label such as Cr1 counts that element's sites, in the structure's order.", "Our list of phases has no other structure of this formula, so none was compared.", "r²SCAN puts the magnetic metals Cr, Fe and Co too low in energy beside many of their compounds, so one that has been made can seem unstable, most of all where that element is among its competing phases. In our tests, the formation energies of CoSb, Co₂P, Zr₂Co, HfCo₂, FeGe, FeSi and Cr₃Si lay about 0.1 to 0.2 eV per atom above measured ones, but those of Pt's alloys with Cr or Fe (CrPt₃, FePt, FePt₃ and Fe₃Pt) lay about as far below.", "r²SCAN can give a metal moments that are too large, or that the real one lacks, and can choose the wrong order."], "caution": "Some of these results are doubtful; see the notes after them.", "values": {"formation_energy_eV_per_atom": -0.71, "energy_above_hull_meV_per_atom": 8, "cohesive_energy_eV_per_atom": 6.1, "band_gap_eV": 0.0, "states_at_fermi_level_per_eV_per_atom": 0.04, "unenhanced_sommerfeld_coefficient_mJ_per_K2_per_mol_of_atoms": 0.09, "density_g_per_cm3": 4.77, "volume_Å3_per_atom": 9.42, "magnetic_order": "antiferromagnetic", "kind_of_order_is_decided_in_this_method": true, "net_moment_μB_per_formula_unit": 0.0, "dimensions_of_bonding": 3, "is_polar": true, "nearest_neighbours_Å": {"B–B": 1.71, "Cr–B": 2.24, "Sc–B": 2.55, "Y–B": 2.59}, "neighbours": {"Y": "14 B at 2.59 to 2.71 Å, 4 Cr (1 at 3.03, 2 at 3.06 and 1 at 3.07 Å) and 2 Y at 3.39 Å", "Sc": "14 B at 2.55 to 2.73 Å, 4 Cr at 2.96 to 3.05 Å and 4 Sc (2 at 3.39 and 2 at 3.69 Å)", "Cr1": "10 B at 2.24 to 2.29 Å, 1 Cr at 2.41 Å, 1 Sc at 3.00 Å and 3 Y (1 at 3.03, 1 at 3.06 and 1 at 3.07 Å)", "Cr2": "10 B (6 at 2.25 and 4 at 2.27 Å), 1 Cr at 2.41 Å, 3 Sc (1 at 2.96, 1 at 3.02 and 1 at 3.05 Å) and 1 Y at 3.06 Å", "B1": "3 B (1 at 1.74, 1 at 1.81 and 1 at 1.83 Å), 2 Cr at 2.29 Å and 4 Y (2 at 2.64 and 2 at 2.71 Å)", "B2": "3 B (1 at 1.81 and 2 at 1.83 Å), 2 Cr at 2.26 Å and 4 Y (2 at 2.66 and 2 at 2.71 Å)", "B3": "3 B (1 at 1.72 and 2 at 1.74 Å), 4 Cr (2 at 2.24 and 2 at 2.25 Å) and 2 Y at 2.59 Å", "B4 and B5": "3 B at 1.71 to 1.83 Å, 2 Cr at 2.27 Å, 2 Sc at 2.63 to 2.65 Å and 2 Y at 2.67 to 2.70 Å", "B6": "3 B (1 at 1.71 and 2 at 1.72 Å), 4 Cr at 2.25 Å and 2 Sc at 2.55 Å", "B7 and B8": "3 B at 1.72 to 1.82 Å, 2 Cr at 2.25 to 2.27 Å and 4 Sc at 2.57 to 2.73 Å"}, "shortest_distances_of_other_pairs_Å": {"Y–Sc": 3.73}, "lowest_mixture_of_other_formulas": [{"formula": "ScCrB4", "space_group": "Pbam", "share_of_atoms": 0.5, "formation_energy_eV_per_atom": -0.737, "structure_is_by_analogy": true}, {"formula": "YCrB4", "space_group": "Pbam", "share_of_atoms": 0.5, "formation_energy_eV_per_atom": -0.701, "structure_is_from": "the Materials Project"}], "energy_above_that_mixture_meV_per_atom": 8}, "structure": {"cell": {"a": 3.388, "b": 11.346, "c": 5.879}, "sites": [["Y", "2a", 0, 0.1001, 0], ["Sc", "2a", 0, 0.4019, 0.2496], ["Cr", "2a", 0, 0.1708, 0.4971], ["Cr", "2a", 0, 0.3369, 0.7522], ["B", "2b", 0.5, 0.0602, 0.649], ["B", "2b", 0.5, 0.0669, 0.342], ["B", "2b", 0.5, 0.2064, 0.7371], ["B", "2b", 0.5, 0.2223, 0.2607], ["B", "2b", 0.5, 0.2858, 0.9897], ["B", "2b", 0.5, 0.3015, 0.5089], ["B", "2b", 0.5, 0.4372, 0.9125], ["B", "2b", 0.5, 0.4455, 0.603]], "relaxed_in": "r²SCAN", "before_relaxation": {"source": "a calculated one from the Open Quantum Materials Database", "space_group": "Pmc2_1", "cell": {"a": 3.376, "b": 11.306, "c": 5.864}, "sites": [["Y", "2a", 0, 0.1006, 0], ["Sc", "2a", 0, 0.4008, 0.2504], ["Cr", "2a", 0, 0.1742, 0.5011], ["Cr", "2a", 0, 0.3339, 0.7475], ["B", "2b", 0.5, 0.0598, 0.65], ["B", "2b", 0.5, 0.0672, 0.3444], ["B", "2b", 0.5, 0.2064, 0.7371], ["B", "2b", 0.5, 0.2216, 0.2603], ["B", "2b", 0.5, 0.2863, 0.99], ["B", "2b", 0.5, 0.3017, 0.5083], ["B", "2b", 0.5, 0.4371, 0.9094], ["B", "2b", 0.5, 0.4461, 0.6023]]}}, "notes_on_the_results": {"notes": ["The states at the Fermi level are averaged over about 0.1 eV. Its bands overlap so little that this average may be what gives it most of them, so they and the Sommerfeld coefficient are only rough.", "The formation energy is relative to hcp Y (ferromagnetic in r²SCAN, unlike the real metal; the moments lower that metal by about 40 meV per Y atom), hcp Sc (ferromagnetic in r²SCAN, unlike the real metal; the moments lower that metal by about 40 meV per Sc atom), antiferromagnetic bcc Cr and α-rhombohedral B.", "It has no gap, as the valence and conduction bands overlap, by at least 0.12 eV."]}, "run_times": {"relaxation_and_ground_state": ["The learned potential PET-OMat, first guess at the structure, which DFT may not use (24 atoms): 16 s on 4 vCPUs (AMD EPYC).", "r²SCAN single point, 2 runs (24 atoms, 48 k-points, spin-polarised): 14 to 18 s each on 4 vCPUs (AMD EPYC).", "r²SCAN single point, 32 runs: from 6 s (24 atoms, 216 k-points, light settings) to 73 s (48 atoms, 96 k-points, spin-polarised, light settings) on 16 vCPUs, summing to 18 min.", "r²SCAN relaxation (24 atoms, 180 k-points, spin-polarised, 6 steps): 4.5 min on 16 vCPUs (AMD EPYC).", "r²SCAN relaxation, 4 runs (spin-polarised): from 26 s (24 atoms, 180 k-points, 5 steps) to 53 s (48 atoms, 72 k-points, 7 steps) on 16 vCPUs (AMD EPYC), summing to 2.5 min.", "r²SCAN single point, 5 runs (24 atoms, spin-polarised): from 57 s (216 k-points, light settings) to 3.2 min (396 k-points) on 16 vCPUs (AMD EPYC), summing to 9.2 min.", "r²SCAN single point with band energies, 2 runs (24 atoms, 360 k-points, spin-polarised): 41 s (bands at 24 k-points) and 69 s (bands at 256 k-points) on 16 vCPUs (AMD EPYC).", "Together these used 9.7 vCPU-hours."]}}